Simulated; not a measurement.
{"formula": "LaEu2SnN", "space_group": "P4/mmm", "property": "optical response and colour of a metal", "method": {"name": "r²SCAN+rVV10", "program": "dft", "known_error": "In our tests on 21 metals, its reflectance near 633 nm missed the measured one by 4 percentage points in the median, but by 19 to 28 in copper, TiN and AuAl₂, and in an earlier test by 38 in VN."}, "notes": ["The spectrum is that of independent particles, without local fields or spin–orbit coupling. The free electrons' damping isn't calculated, but taken as 0.1 eV. The transitions between bands are smeared by 0.1 eV, and their lifetimes, which would smooth peaks and dips, are left out.", "A reflectance is a flat surface's at normal incidence, and the colour is that of its mirror reflection in daylight. They and ε are means over polarisations. The film is free-standing and has that mean ε, and the sunlight is AM1.5G. The sphere is far smaller than the wavelength, and a value for a range is a mean over photon energy. The dip is the lowest clear local minimum from 390 to 750 nm, and its place is only rough.", "The lowest plasmon is taken as the first energy at which ε₁ rises through zero with an ε₂ under 2, or under 5 if that zero is sharp. The strongest peak of energy loss can lie far higher. Over 8 eV ε₁ often grazes zero, so the plasmon can be many eV wide, and another zero could have counted. Its energy hasn't been tested against measurement.", "The remaining notes are on the crystal's structure and ground state.", "r²SCAN can make the volume of a compound of divalent Eu 5% too small. It also binds trivalent Eu too weakly, by about 0.6 eV for each Eu atom beyond its usual error, in our test against measurement."], "caution": "The crystal's structure or ground state is in some doubt; see the notes after the results.", "values": {"unscreened_plasma_energy_of_free_electrons_eV": 0.91, "least_unscreened_plasma_energy_over_polarisations_eV": 0.78, "polarisation_of_plasmon_and_onset": "across c", "lowest_plasmon_eV": 11.36, "interband_onset_eV": null, "reflectance_percent": {"450 nm": 39, "550 nm": 38, "633 nm": 41, "650 nm": 41}, "permittivity_at_633_nm": {"ε1": 6.8, "ε2": 13}, "dip_in_reflectance": {"wavelength_nm": 530, "reflectance_percent": 38}, "interband_ε2": {"0.5 eV": 23, "0.75 eV": 16, "1 eV": 15, "1.25 eV": 14, "1.5 eV": 14, "2 eV": 13, "3 eV": 13, "5 eV": 7.9}, "colour_CIELAB": {"L*": 69, "a*": 2, "b*": -1, "C*": 3}, "sunlight_absorbed_by_an_opaque_piece_percent": 58, "daylight_through_a_10_nm_film_percent": 36, "width_of_hyperbolic_range_eV": 0.0, "absorption_of_a_small_sphere_in_water_um2_per_um3": {"400 to 700 nm": 14, "700 to 1350 nm": 5.7}, "mean_interband_ε2_from_800_to_2500_nm": 16}, "structure": {"cell": {"a": 5.033, "c": 5.057}, "sites": [["La", "1a", 0, 0, 0], ["Eu", "2e", 0, 0.5, 0.5], ["Sn", "1c", 0.5, 0.5, 0], ["N", "1b", 0, 0, 0.5]], "relaxed_in": "r²SCAN+rVV10", "starting_structure": "a guess, made by putting other elements into another crystal's structure, and relaxing or resizing it with learned potentials"}, "ground_state": {"method": "r²SCAN+rVV10", "program": "dft", "energy_above_hull_meV_per_atom": 0, "magnetic_order": "ferromagnetic"}, "notes_on_the_results": {"notes": ["The free electrons' plasma energy is 0.91 eV (1.0 across c and 0.8 along c). The plasmon is given for light polarised across c, where the crystal conducts best. That polarisation's ε₁ first rises through zero at 3.33 eV, but with an ε₂ of 9.9 that is too damped to count as a plasmon. The lowest zero that is sharp, or has little loss, is the plasmon at 11.36 eV.", "Up to 8 eV, the mean ε₂ of the transitions between bands has a local peak of 4.3 at 7.1 eV. For light polarised across c, the ε₂ of the transitions between bands is already over 1 at 0.3 eV, the lowest energy that is looked at, so no onset is given. A clear window, in which it stays under 1 just above the plasmon, is looked for only where the plasmon lies under 5 eV.", "The absorption of a small sphere of it in water has no strong, clear peak between 0.5 and 5 eV, but rises to 58 μm² per μm³ by 5 eV. The sphere's plasmon needs ε₁ near −3.5 and a small ε₂.", "From 4.82 eV to 5.38 eV, ε₁ is negative for one polarisation and positive for another, and that is the widest of several such stretches. But to count as hyperbolic it has to be larger in size than ε₂ in both, and no such range is 0.05 eV wide. Within that stretch it comes nearest at 5.06 eV, where ε is −1.7 + 7.2i across c and 1.9 + 8.2i along c.", "These are the figures of the magnetic order that is given, and can change much with that order. The plasma energy and colour can be far off if the moments are false. r²SCAN+rVV10 misplaces the f levels of La and Eu, so the transitions from or to them are unreliable.", "The remaining notes are on the crystal's structure and ground state.", "r²SCAN puts europium's filled 4f states too high, which often closes a gap, and then makes its magnetic order unreliable. In that functional the crystal's electrons nearly fill whole bands, so the real one may well be a semiconductor.", "Spin–orbit coupling takes the ground state's density of states at the Fermi level from 0.62 to 1.12 per eV per atom. So large a change may come from a sharp peak, and is then unreliable.", "r²SCAN+rVV10 can choose the wrong magnetic order in a metal."]}, "run_times": {"this_property": ["r²SCAN+rVV10 single point with independent-particle optics (5 atoms, 768 k-points, 384-point k-mesh for the optics, 113 bands, k·p interpolation between the k-points, spin-polarised): 2.4 min on 4 vCPUs (Intel Xeon)."]}}